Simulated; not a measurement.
{"formula": "Li2CuSn", "space_group": "F-43m", "property": "Bader charges", "method": {"name": "r²SCAN, with Bader's analysis of the density", "program": "our DFT code", "known_error": "In our tests on over 100 crystals, our DFT code's and VASP's mean charges of an element differed by 0.01 e in the median, and by about 0.3 e at most, in perchlorates, where our DFT code's match a calculation with all the electrons."}, "notes": ["A Bader charge is not an oxidation state: in a salt it's usually smaller, and in an alloy it also counts how the atoms share the space.", "Our own script averages the atoms' charges, and gives any maximum of the density on a bond between two like atoms of a non-metal or metalloid to those atoms.", "Electrons between the atoms, as in an electride, count as an atom's unless the density has a maximum there.", "The values leave out spin–orbit coupling."], "values": {"mean_charges_e": {"Li": 0.85, "Cu": -0.68, "Sn": -1.02}, "mean_basin_volumes_Å3": {"Li": 3.6, "Cu": 20.9, "Sn": 33.2}}, "structure": {"cell": {"a": 6.257}, "sites": [["Li", "4a", 0, 0, 0], ["Li", "4c", 0.25, 0.25, 0.25], ["Cu", "4b", 0.5, 0.5, 0.5], ["Sn", "4d", 0.75, 0.75, 0.75]], "relaxed_in": "r²SCAN", "starting_structure": "a measured one from the Crystallography Open Database"}, "ground_state": {"method": "r²SCAN", "program": "our DFT code", "energy_above_hull_meV_per_atom": 0, "magnetic_order": "none"}, "run_times": {"this_property": ["Our DFT code, r²SCAN single point with Bader charges (4 atoms, 15×15×15 k-mesh): 10 s on 4 vCPUs (AMD EPYC)."]}}